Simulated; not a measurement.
{"formula": "C11H11N3O3", "space_group": "P2_1", "property": "orbital make-up of the electronic states", "method": {"name": "r²SCAN+rVV10, with Löwdin's projections of the states", "program": "our DFT code", "known_error": "In our tests on 61 crystals, our DFT code and VASP agreed within 0.05 eV on a centre and 1 point on a share nine times in ten, but another choice of orbitals often changes a share by 10 to 60% of itself, and typically moves a centre by 0.1 eV, or by 0.3 for an early metal's d and 0.7 for a metal's p."}, "notes": ["Our DFT code projects the states on free atoms' orbitals, made orthogonal by Löwdin's method, and our own script averages over energy, so counts and shares are approximate.", "A shell's centre is the mean energy of the middle 80% of its filled states, over all its element's atoms, and its marks are the means around their 10% and 90% points. Its count includes its share of the bonds, so a formally empty shell has one too.", "Energies are from the valence-band top, and states are counted down to −12 eV. A shell may have gaps between its marks, so its centre is a mean and needn't be a level. Weight in a distant band can pull a mark far out, and the centre too.", "The shares of the highest filled and the lowest empty state are means over any states that are degenerate with them. Those within 0.3 eV can differ, since a flatter band nearby can outweigh that state.", "The rest of the states lies in shells that aren't named, such as most elements' outer s, or in no orbital, as between the atoms."], "caution": "Some of these results are doubtful; see the notes after them.", "values": {"filled_shells": {"C 2p": {"electrons_per_atom": 2.7, "centre_eV": -5.47, "lower_mark_eV": -10.2, "upper_mark_eV": -1.5}, "H 1s": {"electrons_per_atom": 0.6, "centre_eV": -6.81, "lower_mark_eV": -10.6, "upper_mark_eV": -4.0}, "O 2p": {"electrons_per_atom": 4.5, "centre_eV": -4.31, "lower_mark_eV": -9.0, "upper_mark_eV": -1.7}, "N 2p": {"electrons_per_atom": 3.2, "centre_eV": -6.11, "lower_mark_eV": -9.8, "upper_mark_eV": -1.1}}, "shares_within_0.3_eV_of_the_valence_band_top_percent": {"C 2p": 56, "N 2p": 41, "O 2p": 1, "the rest": 2}, "shares_within_0.3_eV_of_the_conduction_band_bottom_percent": {"O 2p": 43, "N 2p": 27, "C 2p": 26, "the rest": 3}, "shares_of_the_highest_filled_state_percent": {"C 2p": 58, "N 2p": 40, "O 2p": 1, "the rest": 1}, "shares_of_the_lowest_empty_state_percent": {"O 2p": 42, "C 2p": 27, "N 2p": 26, "H 1s": 1, "the rest": 4}}, "structure": {"cell": {"a": 11.209, "b": 3.712, "c": 13.141, "beta": 112.87}, "sites": [["C", "2a", 0.0858, 0, 0.3661], ["C", "2a", 0.1297, 0.8406, 0.4686], ["C", "2a", 0.1544, 0.7286, 0.9915], ["C", "2a", 0.1739, 0.1074, 0.3188], ["C", "2a", 0.1756, 0.9818, 0.8382], ["C", "2a", 0.2624, 0.7929, 0.5277], ["C", "2a", 0.2861, 0.7802, 0.0578], ["C", "2a", 0.3059, 0.0502, 0.8982], ["C", "2a", 0.3077, 0.0562, 0.3801], ["C", "2a", 0.3515, 0.9055, 0.4838], ["C", "2a", 0.3613, 0.9538, 0.0082], ["H", "2a", -0.0169, 0.0435, 0.3215], ["H", "2a", 0.0284, 0.2802, 0.1758], ["H", "2a", 0.0627, 0.7544, 0.5048], ["H", "2a", 0.0902, 0.6023, 0.0251], ["H", "2a", 0.1287, 0.0525, 0.7519], ["H", "2a", 0.2777, 0.5473, 0.1957], ["H", "2a", 0.3612, 0.1815, 0.8572], ["H", "2a", 0.3752, 0.1365, 0.3435], ["H", "2a", 0.4266, 0.7376, 0.2138], ["H", "2a", 0.4538, 0.8695, 0.5314], ["H", "2a", 0.4623, 1.0123, 0.0573], ["O", "2a", 0.1364, 0.2562, 0.2206], ["O", "2a", 0.2268, 0.486, 0.6648], ["O", "2a", 0.4255, 0.5989, 0.6874], ["N", "2a", 0.1027, 0.827, 0.8857], ["N", "2a", 0.307, 0.6175, 0.6324], ["N", "2a", 0.3372, 0.6585, 0.163]], "relaxed_in": "r²SCAN+rVV10", "starting_structure": "a measured one from the Crystallography Open Database"}, "ground_state": {"method": "r²SCAN+rVV10", "program": "our DFT code", "energy_above_hull_meV_per_atom": 308, "magnetic_order": "none"}, "notes_on_the_results": {"notes": ["What a shell has below the lowest energy that is counted, as in the 2s bands of N, O and F, is left out, so its count can be short. That limit may run through a band here, so the marks and centres of C 2p and H 1s may depend on it.", "The remaining notes are on the crystal's structure and ground state.", "In our tests on crystals of molecules, so narrow a gap in r²SCAN+rVV10 was typically 25 to 40% narrower than HSE06's, which may itself be too narrow."]}, "run_times": {"this_property": ["Our DFT code, r²SCAN+rVV10 single point with density of states (56 atoms, 63 k-points, 450-point k-mesh for the density of states): 2.1 min on 16 vCPUs (AMD EPYC)."]}}